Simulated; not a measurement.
{"formula": "Rb5(HF2)F4·2H2O", "space_group": "Pccn", "property": "spin–orbit splittings at the band edges", "method": {"name": "r²SCAN with spin–orbit coupling", "program": "dft", "known_error": "In our tests on 11 semiconductors with no atom heavier than tellurium, r²SCAN's split-off energies were typically 5% under the measured ones (in Carrier and Wei, arXiv:cond-mat/0403409), while its gaps are usually too narrow, and its spin splittings have had only one test against measurement (Sakano et al., arXiv:1205.3005)."}, "notes": ["The bands, and so the gap, were made self-consistent with spin–orbit coupling, with no atom moved.", "The crystal has an inversion, which with time reversal keeps every level twofold, so no band's spins are split.", "The remaining notes are on the crystal's structure and ground state.", "The gap in r²SCAN is typically 20 to 30% too narrow, by our tests."], "values": {"r²SCAN_gap_without_the_coupling_eV": 6.33, "r²SCAN_gap_with_the_coupling_eV": 6.33, "valence_top_at": "Γ", "conduction_bottom_at": "Γ", "valence_spin_splitting_meV": 0, "valence_spin_splitting_coefficient_α_eV_Å": 0, "conduction_spin_splitting_meV": 0, "conduction_spin_splitting_coefficient_α_eV_Å": 0}, "structure": {"cell": {"a": 11.864, "b": 13.443, "c": 7.05}, "sites": [["Rb", "4c", 0.25, 0.25, 0.1838], ["Rb", "8e", 0.0486, 0.6645, 0.1385], ["Rb", "8e", 0.1588, 0.5171, 0.6067], ["O", "8e", 0.0626, 0.0466, 0.7197], ["H", "4d", 0.25, 0.75, 0.3668], ["H", "8e", 0.0631, 0.0995, 0.8183], ["H", "8e", 0.1079, 0.0698, 0.6094], ["F", "8e", 0.0478, 0.1664, 0.002], ["F", "8e", 0.1757, 0.1021, 0.4307], ["F", "8e", 0.2348, 0.6666, 0.8655]], "relaxed_in": "r²SCAN", "starting_structure": "a calculated one from the Materials Project"}, "ground_state": {"method": "r²SCAN", "program": "dft", "energy_above_hull_meV_per_atom": 0, "magnetic_order": "none"}, "notes_on_the_results": {"notes": ["Without the coupling, neither edge is a threefold level that lies clear of the other bands, so no split-off energy is given."]}, "run_times": {"this_property": ["r²SCAN+SOC single point with band energies (72 atoms, 8 k-points, with a search for the band edges over many further k-points): 71 s on 16 vCPUs (AMD EPYC)."]}}